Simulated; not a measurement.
{"formula": "SrMg14NiO16", "space_group": "P4/mmm", "property": "Bader charges", "method": {"name": "r²SCAN+U (U = 2.4 eV on Ni), with Bader's analysis of the density", "program": "our DFT code", "known_error": "In our tests on over 100 crystals, our DFT code's and VASP's mean charges of an element differed by 0.01 e in the median, and by about 0.3 e at most, in perchlorates, where our DFT code's match a calculation with all the electrons."}, "notes": ["Sites are numbered by element in the order of the structure's list, and are given only where an element's atoms differ by 0.05 e or more.", "A Bader charge is not an oxidation state: in a salt it's usually smaller, and in an alloy it also counts how the atoms share the space.", "Our own script averages the atoms' charges, and gives any maximum of the density on a bond between two like atoms of a non-metal or metalloid to those atoms.", "The remaining notes are on the crystal's structure and ground state.", "In our tests on oxides of divalent Mn or Ni, the gap in r²SCAN with a U was mostly too narrow, by up to 1.8 eV.", "r²SCAN+U can choose the wrong magnetic order, or give one to a crystal that really has none."], "structure": {"cell": {"a": 8.547, "c": 4.337}, "sites": [["Sr", "1a", 0, 0, 0], ["Mg", "2f", 0, 0.5, 0], ["Mg", "4j", 0.2564, 0.2564, 0], ["Mg", "4m", 0.2598, 0, 0.5], ["Mg", "4o", 0.2526, 0.5, 0.5], ["Ni", "1c", 0.5, 0.5, 0], ["O", "1b", 0, 0, 0.5], ["O", "1d", 0.5, 0.5, 0.5], ["O", "2e", 0, 0.5, 0.5], ["O", "4k", 0.2507, 0.2507, 0.5], ["O", "4l", 0.2721, 0, 0], ["O", "4n", 0.2538, 0.5, 0]], "relaxed_in": "r²SCAN+U (U = 2.4 eV on Ni)", "starting_structure": "a calculated one from the Materials Project"}, "values": {"mean_charges_e": {"Sr": 1.46, "Mg": 1.74, "Ni": 1.24, "O": -1.7}, "charges_of_unlike_sites_e": {"O1": -1.63, "O2": -1.6, "O3": -1.74, "O4": -1.75, "O5": -1.7, "O6": -1.66}, "mean_basin_volumes_Å3": {"Sr": 12.9, "Mg": 4.6, "Ni": 8.9, "O": 14.4}}, "ground_state": {"method": "r²SCAN+U", "program": "our DFT code", "energy_above_hull_meV_per_atom": 99, "magnetic_order": "antiferromagnetic"}, "run_times": {"this_property": ["Our DFT code, r²SCAN+U single point with Bader charges (64 atoms, 81 k-points, spin-polarised): 77 s on 16 vCPUs (Intel Xeon)."]}}